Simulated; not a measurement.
{"formula": "TlCl4", "space_group": "C2/m", "property": "Bader charges", "method": {"name": "r²SCAN+rVV10, with Bader's analysis of the density", "program": "our DFT code", "known_error": "In our tests on over 100 crystals, our DFT code's and VASP's mean charges of an element differed by 0.01 e in the median, and by about 0.3 e at most, in perchlorates, where our DFT code's match a calculation with all the electrons."}, "notes": ["Sites are numbered by element in the order of the structure's list, and are given only where an element's atoms differ by 0.05 e or more.", "A Bader charge is not an oxidation state: in a salt it's usually smaller, and in an alloy it also counts how the atoms share the space.", "Our own script averages the atoms' charges, and gives any maximum of the density on a bond between two like atoms of a non-metal or metalloid to those atoms.", "The values leave out spin–orbit coupling.", "The remaining notes are on the crystal's structure and ground state.", "The gap of a halide in r²SCAN+rVV10 is typically 25 to 35% too narrow, by our tests."], "caution": "The crystal's structure or ground state is in some doubt; see the notes after the results.", "structure": {"cell": {"a": 6.582, "b": 11.39, "c": 8.793, "beta": 77.97}, "sites": [["Tl", "4g", 0, 0.1673, 0], ["Cl", "4i", 0.1061, 0, 0.1711], ["Cl", "4i", 0.3517, 0, 0.4913], ["Cl", "8j", 0.1279, 0.3239, 0.1744]], "relaxed_in": "r²SCAN+rVV10", "starting_structure": "a calculated one from the Alexandria database"}, "values": {"mean_charges_e": {"Tl": 1.39, "Cl": -0.35}, "charges_of_unlike_sites_e": {"Cl1": -0.47, "Cl2": 0.0, "Cl3": -0.46}, "mean_basin_volumes_Å3": {"Tl": 17.6, "Cl": 30.7}}, "ground_state": {"method": "r²SCAN+rVV10", "program": "our DFT code", "energy_above_hull_meV_per_atom": 37, "magnetic_order": "none"}, "notes_on_the_results": {"notes": ["The basins leave out 13% of the cell, where the density is under 0.001 electrons per bohr³.", "The remaining notes are on the crystal's structure and ground state.", "The crystal's relaxation moved far from the starting structure."]}, "run_times": {"this_property": ["Our DFT code, r²SCAN+rVV10 single point with Bader charges (10 atoms, 135 k-points): 9 s on 16 vCPUs (Intel Xeon)."]}}